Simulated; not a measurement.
{"formula": "AgCrTiSe4", "space_group": "Ima2", "property": "effective masses", "method": {"name": "r²SCAN without spin–orbit coupling or phonons, as the bare bands' conductivity masses, averaged over each edge's carriers at 300 K", "program": "The DFT code and BoltzTraP2 26.3.1", "known_error": "We have no test on magnets, whose masses depend strongly on the functional."}, "notes": ["A carrier's mass is the harmonic mean over directions.", "The distance to the next band is the least at one k-point, among the states within 0.1 eV of the edge.", "The moments are held in their order, which a real crystal may have lost at 300 K. Another order, even of nearly the same energy, can halve or double a heavy mass.", "The remaining notes are on the crystal's structure and ground state.", "r²SCAN can choose the wrong magnetic order, or give one to a crystal that really has none."], "caution": "Some of these results are doubtful; see the notes after them.", "structure": {"cell": {"a": 7.717, "b": 10.744, "c": 7.555}, "sites": [["Ag", "4b", 0.25, 0.1236, 0], ["Cr", "4a", 0, 0, 0.4944], ["Ti", "4b", 0.25, 0.746, 0.2248], ["Se", "4b", 0.25, 0.5104, 0.2183], ["Se", "4b", 0.25, 0.5143, 0.7736], ["Se", "8c", 0.0214, 0.7386, 0.9888]], "relaxed_in": "r²SCAN", "starting_structure": "a calculated one, made by putting other elements into a structure from the Materials Project or the Crystallography Open Database and relaxing it with the learned potential PET-OMat"}, "values": {"electron_mass_mₑ": 0.96, "electron_masses_by_direction_mₑ": {"along c": 0.51, "along a": 1.2, "along b": 3.4}, "electron_density_of_states_mass_mₑ": 2.4, "effective_density_of_conduction_states_at_300_K_per_cm3": 9.1e+19, "distance_to_the_next_conduction_band_of_its_spin_eV": 0.0, "hole_mass_mₑ": 0.49, "hole_masses_by_direction_mₑ": {"along c": 0.29, "along b": 0.66, "along a": 0.88}, "hole_density_of_states_mass_mₑ": 0.9, "effective_density_of_valence_states_at_300_K_per_cm3": 2.1e+19, "distance_to_the_next_valence_band_of_its_spin_eV": 0.01}, "ground_state": {"method": "r²SCAN", "program": "dft", "energy_above_hull_meV_per_atom": 12, "magnetic_order": "antiferromagnetic"}, "notes_on_the_results": {"notes": ["The gap of these bands, 0.22 eV, is well under HSE06's, 0.57, but HSE06 can overstate the gaps of such compounds, so either may be the nearer.", "The real crystal may be a metal, without these band edges.", "The magnetic cell is twice as large as the crystal's primitive cell. That folds the bands, so the next band can be the same one, brought from another wavevector.", "The remaining notes are on the crystal's structure and ground state.", "Calculated moments can open a gap as narrow as this crystal's in one that is really a metal, as r²SCAN's do in TaSe₂, though a real gap may also be wider."]}, "run_times": {"this_property": ["r²SCAN single point with band energies, 9 runs (28 atoms, 64 k-points, spin-polarised): from 53 s (bands at 1 k-point) to 6.6 min (bands at 241 k-points) on 16 vCPUs (AMD EPYC), summing to 35 min.", "BoltzTraP2, band interpolation and Boltzmann transport (28 atoms, 18 bands, 638 irreducible k-points): 10 s on 4 vCPUs (AMD EPYC).", "Together these used 9.3 vCPU-hours."]}}